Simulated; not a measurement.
{"formula": "Pb4SeS3", "space_group": "Cmmm", "property": "refractive index and optical absorption", "method": {"name": "r²SCAN+rVV10 by independent particles, moved to HSE06's gap, without excitons, local fields, phonons or spin–orbit coupling", "program": "dft", "known_error": "In our test on PbTe, whose gap spin–orbit coupling nearly closes, this method falsely made it a solar cell of 28% efficiency."}, "notes": ["If p, d or f levels of Pb form a band edge, spin–orbit coupling mixes them, which can brighten a weak or forbidden transition, though not one that parity forbids.", "The onsets share the error of HSE06's gap. In our tests on 56 compounds of Tl, Pb or Bi, HSE06 without spin–orbit coupling missed the measured gap by 0.5 eV on average, and was usually too wide.", "Coordinates of k are in the reciprocal axes of the conventional cell.", "The remaining notes are on the crystal's structure and ground state.", "Without spin–orbit coupling, the gap in r²SCAN+rVV10 of a compound of Pb, Bi or Po can be far wider than the real one, as it is in PbTe and Bi₂Te₃.", "With spin–orbit coupling a gap in r²SCAN+rVV10 is usually too narrow, so it needn't be nearer the real one than the gap without."], "caution": "Some of these results are doubtful; see the notes after them.", "structure": {"cell": {"a": 8.473, "b": 11.985, "c": 4.237}, "sites": [["Pb", "4g", 0.2437, 0, 0], ["Pb", "4j", 0, 0.247, 0.5], ["Se", "2c", 0.5, 0, 0.5], ["S", "2d", 0, 0, 0.5], ["S", "4e", 0.25, 0.25, 0]], "relaxed_in": "r²SCAN+rVV10", "starting_structure": "a calculated one from the Alexandria database"}, "values": {"refractive_index_at_long_wavelengths": 3.8, "electronic_permittivity": 14.5, "refractive_index_at_589_nm": 4.72, "refractive_index_at_589_nm_by_polarisation": {"along a": 4.72, "along b": 4.72, "along c": 4.73}, "birefringence_at_long_wavelengths": 0.003, "birefringence_at_589_nm": 0.01, "abbe_number": null, "onset_of_direct_absorption_at_1_per_μm_eV": 0.94, "onset_above_band_gap_eV": 0.23, "onset_of_direct_absorption_at_10_per_μm_eV": 1.93, "direct_absorption_at_589_nm_per_μm": 14, "efficiency_of_an_ideal_solar_cell_0.5_μm_thick_by_direct_absorption_percent": 19.7}, "ground_state": {"method": "r²SCAN+rVV10", "program": "dft", "energy_above_hull_meV_per_atom": 5, "magnetic_order": "none"}, "notes_on_the_results": {"notes": ["Spin–orbit coupling takes much of HSE06's gap, so this spectrum, which lacks it, may be far from the real one.", "Every transition is moved up by 0.21 eV, which makes the least direct gap 0.72 eV, as in HSE06. That is also its band gap, to within 0.02 eV.", "The transition across r²SCAN+rVV10's least direct gap, at the zone-boundary point k = (0, 1, 0.5), is weak: its Kane energy 2|p|²/m is 0.24 eV, as a mean over polarisations (0.00 along a, 0.72 along b and 0.00 along c). The first transition at that point whose mean Kane energy is 1 eV or more lies 0.09 eV higher.", "The polarisations' onsets lie close together: their spread, from where one reaches 1 per μm to where all do, is 0.02 eV.", "Up to 8 eV, the mean ε₂, smoothed by 0.1 eV, has peaks of 34 at 3.4 eV and 3.7 at 7.8 eV.", "Light of 589 nm lies above the direct gap, so the index there is the real part of a complex one, which we haven't tested and which can change fast with the wavelength. The mean index rises by 0.4742 from 656 to 486 nm, for an Abbe number of 7.9, which doesn't count, since the crystal absorbs at or near those wavelengths.", "Sunlight (AM1.5G) offers 60.1 mA/cm² above the band gap of 0.71 eV, of which a film 500 nm thick on a mirror, with no reflection at its front, absorbs 49.7. With only the radiative loss of a perfect absorber with that gap, a film's efficiency would be 19.7%.", "Spin–orbit coupling, which is left out, narrows the least direct gap by 0.52 eV, and may move the onsets by as much. A solar cell's efficiency could be far from this one.", "Spin–orbit coupling may invert these bands, which would make this spectrum's edge false."]}, "run_times": {"this_property": ["HSE06 single point with band energies (8 atoms, 105 k-points, bands at 4 k-points): 31 s on 16 vCPUs (Intel Xeon).", "r²SCAN+rVV10 single point with independent-particle optics (8 atoms, 144 k-points, 72-point k-mesh for the optics, 85 bands, k·p interpolation between the k-points): 67 s on 4 vCPUs (Intel Xeon).", "r²SCAN+rVV10 single point with independent-particle optics (8 atoms, 144 k-points, 1 k-point for the optics, 13 empty bands): 18 s on 4 vCPUs (Intel Xeon).", "Together these used 14 vCPU-minutes."]}}